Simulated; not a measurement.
{"formula": "KLuP2O7", "space_group": "P2_1/c", "property": "effective masses", "method": {"name": "r²SCAN without spin–orbit coupling or phonons, as the bare bands' conductivity masses, averaged over each edge's carriers at 300 K", "program": "The DFT code and BoltzTraP2 26.3.1", "known_error": "We have no test on bands as narrow as its holes', whose masses depend strongly on the functional, and whose real carriers often hop as small polarons, while in our tests the electrons' masses of 12 semiconductors were 8% off HSE06's."}, "notes": ["A carrier's mass is the harmonic mean over directions.", "The distance to the next band is the least at one k-point, among the states within 0.1 eV of the edge.", "A density-of-states mass gives the effective density of states at 300 K, and can lie under the conductivity mass where a band isn't parabolic.", "r²SCAN puts lutetium's filled 4f level too high, so it may form the valence top here or mix into it, where a real crystal's doesn't.", "Coordinates of k are in the reciprocal axes of the conventional cell.", "The remaining notes are on the crystal's structure and ground state.", "The gap in r²SCAN is typically 20 to 30% too narrow, by our tests."], "values": {"electron_mass_mₑ": 0.54, "electron_masses_by_direction_mₑ": {"at 15° from [10−1]": 0.52, "along b": 0.53, "at 7° from [101]": 0.58}, "electron_density_of_states_mass_mₑ": 0.54, "effective_density_of_conduction_states_at_300_K_per_cm3": 9.9e+18, "conduction_bottom_at": "Γ", "distance_to_the_next_conduction_band_eV": 1.13, "hole_mass_mₑ": 11, "hole_masses_by_direction_mₑ": {"at 20° from the normal to the ab plane": 8.0, "along b": 9.3, "at 20° from a": 24}, "hole_density_of_states_mass_mₑ": 7.8, "effective_density_of_valence_states_at_300_K_per_cm3": 5.5e+20, "valence_top_at": "zone-boundary point k = (0.5, 0, 0)", "distance_to_the_next_valence_band_eV": 0.0}, "structure": {"cell": {"a": 7.559, "b": 10.808, "c": 8.566, "beta": 107.11}, "sites": [["K", "4e", 0.1727, 0.179, 0.0682], ["Lu", "4e", 0.2329, 0.5961, 0.2538], ["P", "4e", 0.1298, 0.6022, 0.815], ["P", "4e", 0.4441, 0.6428, 0.6934], ["O", "4e", 0.0116, -0.0004, 0.2122], ["O", "4e", 0.0708, 0.7294, 0.7404], ["O", "4e", 0.1337, 0.5965, 0.9913], ["O", "4e", 0.3384, 0.5764, 0.8104], ["O", "4e", 0.3306, 0.6141, 0.52], ["O", "4e", 0.3653, 0.0841, 0.7601], ["O", "4e", 0.4584, 0.7205, 0.2371]], "relaxed_in": "r²SCAN", "starting_structure": "a calculated one from the Materials Project"}, "ground_state": {"method": "r²SCAN", "program": "dft", "energy_above_hull_meV_per_atom": 0, "magnetic_order": "none"}, "run_times": {"this_property": ["r²SCAN single point with band energies, 5 runs (44 atoms, 20 k-points): from 23 s (bands at 32 k-points) to 2.7 min (bands at 320 k-points) on 16 vCPUs (AMD EPYC), summing to 7.2 min.", "BoltzTraP2, band interpolation and Boltzmann transport (44 atoms, 12 bands, 410 irreducible k-points): 5 s on 4 vCPUs (AMD EPYC).", "Together these used 1.9 vCPU-hours."]}}